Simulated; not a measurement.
{"formula": "Co4AuGa5", "space_group": "P4/mmm", "property": "relaxed structure and formation energy", "method": {"name": "r²SCAN", "program": "dft", "known_error": "On magnetic metals in our tests, it missed measured formation enthalpies by 0.08 eV per atom and volumes by 2% on average. Its competing phases and elements may have used any of our builds. Put on one zero, their energies agreed within 0.13 meV per atom in nine of ten, but about one magnetic run in fifty ended in another state."}, "notes": ["A learned potential took the relaxation's first steps, and DFT finished it. No distortion of lower symmetry was looked for, except any that an order of spins or orbitals brings, so the crystal may be unstable against one.", "The values with spin–orbit coupling rest on a further run, with no atom moved and the spins started along c. All the others leave it out.", "The hull is built from a list of measured and predicted phases of these elements, in the same method. Most of those were relaxed by a learned potential and then loosely by DFT, which in a few left the potential's cell as it was.", "In our tests the cohesive energies of 22 transition metals missed by 0.4 eV per atom on average, and a compound carries its elements' errors in proportion.", "The states at the Fermi level are averaged over about 0.1 eV.", "A label such as Co1 counts that element's sites, in the structure's order.", "The formation energy is relative to ferromagnetic fcc Co (lower in r²SCAN than its usual form), fcc Au and α-Ga.", "Our list of phases has no other structure of this formula, so none was compared.", "r²SCAN puts the magnetic metals Cr, Fe and Co too low in energy beside many of their compounds, so one that has been made can seem unstable, most of all where that element is among its competing phases. In our tests, the formation energies of CoSb, Co₂P, Zr₂Co, HfCo₂, FeGe, FeSi and Cr₃Si lay about 0.1 to 0.2 eV per atom above measured ones, but those of Pt's alloys with Cr or Fe (CrPt₃, FePt, FePt₃ and Fe₃Pt) lay about as far below.", "r²SCAN can give a metal moments that are too large, or that the real one lacks, and can choose the wrong order."], "caution": "Some of these results are doubtful; see the notes after them.", "values": {"formation_energy_eV_per_atom": -0.133, "energy_above_hull_meV_per_atom": 61, "cohesive_energy_eV_per_atom": 3.79, "band_gap_eV": 0.0, "states_at_fermi_level_per_eV_per_atom": 0.3, "unenhanced_sommerfeld_coefficient_mJ_per_K2_per_mol_of_atoms": 0.72, "density_g_per_cm3": 10.24, "volume_Å3_per_atom": 12.66, "magnetic_order": "antiferromagnetic", "kind_of_order_is_decided_in_this_method": true, "net_moment_μB_per_formula_unit": 0.0, "formation_energy_with_spin_orbit_eV_per_atom": -0.135, "band_gap_with_spin_orbit_eV": 0.0, "states_at_fermi_level_with_spin_orbit_per_eV_per_atom": 0.31, "dimensions_of_bonding": 3, "is_polar": false, "nearest_neighbours_Å": {"Co–Ga": 2.46, "Au–Ga": 2.87}, "neighbours": {"Co1": "8 Ga (4 at 2.46 and 4 at 2.49 Å) and 5 Co (1 at 2.85 and 4 at 2.88 Å)", "Co2": "8 Ga (4 at 2.47 and 4 at 2.48 Å) and 6 Co (1 at 2.81, 1 at 2.85 and 4 at 2.88 Å)", "Au": "8 Ga at 2.87 Å and 4 Au at 2.88 Å [cuboctahedron]", "Ga1": "8 Co at 2.47 Å and 6 Ga (2 at 2.81 and 4 at 2.88 Å)", "Ga2": "4 Co at 2.46 Å, 5 Ga (1 at 2.82 and 4 at 2.88 Å) and 4 Au at 2.87 Å", "Ga3": "8 Co (4 at 2.48 and 4 at 2.49 Å) and 6 Ga (1 at 2.81, 1 at 2.82 and 4 at 2.88 Å)"}, "shortest_distances_of_other_pairs_Å": {"Co–Au": 3.4}, "lowest_mixture_of_other_formulas": [{"formula": "CoGa", "space_group": "Pm-3m", "share_of_atoms": 0.8, "formation_energy_eV_per_atom": -0.189, "structure_is_from": "the Materials Project"}, {"formula": "AuGa", "space_group": "Pnma", "share_of_atoms": 0.2, "formation_energy_eV_per_atom": -0.219, "structure_is_from": "the Materials Project"}], "energy_above_that_mixture_meV_per_atom": 61}, "structure": {"cell": {"a": 2.878, "c": 15.294}, "sites": [["Co", "2g", 0, 0, 0.2221], ["Co", "2g", 0, 0, 0.4082], ["Au", "1a", 0, 0, 0], ["Ga", "1d", 0.5, 0.5, 0.5], ["Ga", "2h", 0.5, 0.5, 0.1319], ["Ga", "2h", 0.5, 0.5, 0.3161]], "relaxed_in": "r²SCAN", "before_relaxation": {"source": "a calculated one from the Alexandria database", "space_group": "P4/mmm", "cell": {"a": 2.826, "c": 16.351}, "sites": [["Co", "2g", 0, 0, 0.2247], ["Co", "2g", 0, 0, 0.409], ["Au", "1a", 0, 0, 0], ["Ga", "1d", 0.5, 0.5, 0.5], ["Ga", "2h", 0.5, 0.5, 0.1337], ["Ga", "2h", 0.5, 0.5, 0.3174]]}}, "notes_on_the_results": {"notes": ["In a separate calculation of its elastic constants at 0 K, a strain lowered the structure's energy, so it came out mechanically unstable. These values are for it undistorted."]}, "run_times": {"relaxation_and_ground_state": ["The learned potential PET-OMat, first guess at the structure, which DFT may not use (10 atoms): 7 s on 4 vCPUs (Intel Xeon).", "r²SCAN single point, 14 runs: from 13 s (10 atoms, 288 k-points, light settings) to 65 s (20 atoms, 144 k-points, spin-polarised, light settings) on 4 vCPUs (Intel Xeon), summing to 9.8 min.", "r²SCAN single point, 12 runs (spin-polarised): from 7 s (10 atoms, 784 k-points) to 62 s (20 atoms, 392 k-points) on 16 vCPUs, summing to 5.5 min.", "r²SCAN relaxation, 5 runs (spin-polarised): from 8 s (10 atoms, 324 k-points, 5 steps) to 79 s (20 atoms, 160 k-points, 6 steps) on 16 vCPUs, summing to 2.5 min.", "r²SCAN single point, 7 runs (20 atoms, 144 k-points, spin-polarised, light settings): 87 s to 5.5 min each on 4 vCPUs (Intel Xeon), summing to 23 min.", "r²SCAN single point with band energies (10 atoms, 784 k-points, bands at 175 k-points, spin-polarised): 18 s on 16 vCPUs (AMD EPYC).", "r²SCAN single point with density of states (10 atoms, 162 k-points, 1,296-point k-mesh for the density of states, spin-polarised): 12 s on 16 vCPUs (AMD EPYC).", "r²SCAN+SOC single point with density of states (10 atoms, 162 k-points, 1,296-point k-mesh for the density of states): 76 s on 16 vCPUs (Intel Xeon).", "Together these used 4.8 vCPU-hours."]}}